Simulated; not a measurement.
{"formula": "RhZnAl2", "space_group": "I-4m2", "property": "electric field gradients and quadrupole couplings", "method": {"name": "r²SCAN", "program": "dft", "known_error": "In our tests on 74 crystals, 83 quadrupole couplings of various elements lay typically 10% from the measured ones, and within 25% four times in five, though small ones can be far off."}, "notes": ["The gradients are for atoms at rest. Vzz is the tensor's principal value of largest size. A coupling is the size of eQVzz/h, for the isotope's tabulated quadrupole moment Q (Stone, IAEA, INDC(NDS)-0833, 2021). A site's number counts its element's sites in the structure's order."], "caution": "Some of these results are doubtful; see the notes after them.", "structure": {"cell": {"a": 3.752, "c": 7.879}, "sites": [["Rh", "2a", 0, 0, 0], ["Zn", "2c", 0, 0.5, 0.25], ["Al", "2b", 0, 0, 0.5], ["Al", "2d", 0, 0.5, 0.75]], "relaxed_in": "r²SCAN", "starting_structure": "a calculated one from the Alexandria database"}, "values": {"sites": {"Rh": {"Vzz_1e21_V_per_m2": -1.57, "asymmetry": 0.0}, "Zn": {"Vzz_1e21_V_per_m2": -1.29, "asymmetry": 0.0, "isotope": "67Zn", "quadrupole_coupling_size_MHz": 3.79, "highest_NQR_line_MHz": 1.14}, "Al1": {"Vzz_1e21_V_per_m2": 2.47, "asymmetry": 0.0, "Vzz_axis": "along c", "isotope": "27Al", "quadrupole_coupling_size_MHz": 8.77, "highest_NQR_line_MHz": 2.63}, "Al2": {"Vzz_1e21_V_per_m2": -0.65, "asymmetry": 0.0, "Vzz_axis": "along c", "isotope": "27Al", "quadrupole_coupling_size_MHz": 2.31, "highest_NQR_line_MHz": 0.694}}}, "ground_state": {"method": "r²SCAN", "program": "dft", "energy_above_hull_meV_per_atom": 86, "magnetic_order": "none"}, "notes_on_the_results": {"notes": ["By Löwdin's projections, Al1's p orbital along the axis of Vzz holds 0.75 electrons, and the two across it 0.85 each on average; Al2's p orbital along the axis of Vzz holds 0.83 electrons, and the two across it 0.92 each on average. These counts move charge from anions to cations, so they compare only between sites with like neighbours, and to about 0.03 electron. In our tests an imbalance of under 0.2 electron followed the gradient poorly.", "At Rh and Zn, a coarser mesh of k-points may change the gradient by up to a quarter, or by 0.04 × 10²¹ V/m² where it is small."]}, "run_times": {"this_property": ["r²SCAN single point with electric field gradients (4 atoms, 18,000 k-points): 28 s on 16 vCPUs (Intel Xeon).", "r²SCAN single point with electric field gradients (4 atoms, 7,776 k-points): 40 s on 4 vCPUs (Intel Xeon).", "r²SCAN single point (4 atoms, 3,888 k-points): 25 s on 4 vCPUs (Intel Xeon).", "Together these used 12 vCPU-minutes."]}}